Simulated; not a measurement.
{"formula": "BaCeO3", "space_group": "Imma", "property": "effective masses", "method": {"name": "r²SCAN without spin–orbit coupling or phonons, as the bare bands' conductivity masses, averaged over each edge's carriers at 300 K", "program": "The DFT code and BoltzTraP2 26.3.1"}, "notes": ["A carrier's mass is the harmonic mean over directions.", "The distance to the next band is the least at one k-point, among the states within 0.1 eV of the edge.", "Values are capped at 50 mₑ. A heavier mass is only rough, and the interpolation's noise can make it far too light.", "The remaining notes are on the crystal's structure and ground state.", "The gap in r²SCAN is typically 20 to 30% too narrow, by our tests."], "caution": "Some of these results are doubtful; see the notes after them.", "values": {"electron_mass_mₑ": "over 50", "electron_masses_by_direction_mₑ": {"along a": "over 50", "along b": "over 50", "along c": "over 50"}, "electron_density_of_states_mass_mₑ": "over 50", "conduction_bottom_at": "Γ", "distance_to_the_next_conduction_band_eV": 0.0, "hole_mass_mₑ": 1.7, "hole_masses_by_direction_mₑ": {"along a": 1.2, "along c": 1.7, "along b": 2.7}, "hole_density_of_states_mass_mₑ": 1.9, "effective_density_of_valence_states_at_300_K_per_cm3": 6.7e+19, "valence_top_at": "Γ", "distance_to_the_next_valence_band_eV": 0.0}, "structure": {"cell": {"a": 6.221, "b": 8.777, "c": 6.284}, "sites": [["Ba", "4e", 0, 0.25, 0.4902], ["Ce", "4a", 0, 0, 0], ["O", "4e", 0, 0.25, 0.9162], ["O", "8g", 0.25, 0.0472, 0.25]], "relaxed_in": "r²SCAN", "starting_structure": "a calculated one from the Materials Project"}, "ground_state": {"method": "r²SCAN", "program": "dft", "energy_above_hull_meV_per_atom": 0, "magnetic_order": "none"}, "notes_on_the_results": {"notes": ["Electrons, whose edge lies at Γ: 150 mₑ along a, 180 along b and 350 along c, with a harmonic mean of 200. Their density-of-states mass, with all bands and valleys, is 53 mₑ. At the edge's own wavevector, the next band lies 0.05 eV higher. Among the states within 0.1 eV of the edge, that vertical distance falls to zero.", "The conduction band may be cerium's 4f, which r²SCAN misplaces.", "A check of the slopes at some points suggests that the interpolation makes the electrons about 8% too heavy."], "on_the_method": {"known_error": "We have no test on bands as narrow as its electrons', whose masses depend strongly on the functional, and whose real carriers often hop as small polarons."}}, "run_times": {"this_property": ["r²SCAN single point with band energies, 2 runs (10 atoms, 4×4×4 k-mesh): 9 s (bands at 27 k-points) and 12 s (bands at 58 k-points) on 4 vCPUs (AMD EPYC).", "r²SCAN single point with band energies, 4 runs (10 atoms, 4×4×4 k-mesh): from 11 s to 14 s (both of those: bands at 320 k-points) on 16 vCPUs (AMD EPYC), summing to 50 s.", "BoltzTraP2, band interpolation and Boltzmann transport (10 atoms, 14 bands, 597 irreducible k-points): 27 s on 4 vCPUs (AMD EPYC).", "Together these used 17 vCPU-minutes."]}}